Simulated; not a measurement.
{"formula": "ZrFeSi", "space_group": "Pnma", "property": "plasma frequency and Fermi velocity", "method": {"name": "r²SCAN", "program": "The DFT code and BoltzTraP2 26.3.1", "known_error": "In our tests on 28 metals, its plasma frequencies missed the measured ones by 13% in the median and were mostly too high, most of all in the magnets Fe and FeSn, at 1.7 and 2.6 times the measured."}, "notes": ["BoltzTraP2 interpolated the bands from 1274 irreducible k-points. The sums over the Fermi surface are at 300 K, without spin–orbit coupling. The plasma frequency is Drude's, unscreened. All electrons are taken to have one mean free path λ, which isn't calculated. Correlations that make electrons heavier are left out.", "These are the figures of the magnetic order that is given, and can change much with that order.", "The remaining notes are on the crystal's structure and ground state.", "r²SCAN can give a metal moments that are too large, or that the real one lacks, and can choose the wrong order."], "values": {"plasma_frequency_eV": 1.57, "rms_fermi_velocity_1e5_m_per_s": 2.53, "resistivity_times_mean_free_path_1e-16_ohm_m2": 54.6, "lowest_plasma_frequency_eV": 1.46, "highest_plasma_frequency_eV": 1.7, "resistivity_times_mean_free_path_along_best_axis_1e-16_ohm_m2": 48.0, "resistivity_times_mean_free_path_along_worst_axis_1e-16_ohm_m2": 61.0, "spin_polarisation_of_current_percent": -39}, "structure": {"cell": {"a": 6.601, "b": 3.657, "c": 7.658}, "sites": [["Zr", "4c", -0.0326, 0.25, 0.1772], ["Fe", "4c", 0.3699, 0.25, 0.9405], ["Si", "4c", 0.2348, 0.25, 0.6248]], "relaxed_in": "r²SCAN", "starting_structure": "a calculated one from the Materials Project"}, "ground_state": {"method": "r²SCAN", "program": "dft", "energy_above_hull_meV_per_atom": 0, "magnetic_order": "ferromagnetic"}, "notes_on_the_results": {"notes": ["The plasma frequency is 1.70 eV along c, 1.55 along a and 1.46 along b, with a root mean square of 1.57.", "The resistivity times λ is 48.0 × 10⁻¹⁶ Ω m² along c, 56.3 along a and 61.0 along b, with a harmonic mean of 54.6.", "The mean plasma frequency is 0.87 eV for the majority spin and 1.31 eV for the minority spin, which add in squares. In these sums the two spins have 0.06 and 0.17 states per eV and atom, with root-mean-square velocities of 2.74 and 2.45 × 10⁵ m/s. With one relaxation time, the current's spin polarisation is 39%, in favour of the minority spin."]}, "run_times": {"this_property": ["r²SCAN single point with band energies, 9 runs (12 atoms, 480 k-points, spin-polarised): from 28 s (bands at 84 k-points) to 65 s (bands at 320 k-points) on 16 vCPUs, summing to 6.7 min.", "BoltzTraP2, band interpolation and Boltzmann transport, 4 runs (12 atoms): from 5 s (13 bands, 84 irreducible k-points) to 15 s (16 bands, 1,274 irreducible k-points) on 4 vCPUs (AMD EPYC), summing to 32 s.", "Together these used 1.8 vCPU-hours."]}}